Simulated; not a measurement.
{"step": "MoF5* + Si(CH3)3* → MoF4* + SiF(CH3)3*", "face": "Mo(110)", "about": "Part of a network of reactions for the thermal atomic layer deposition of Mo on itself. The slab was cut from the crystal at rev-vdW-DF2's lattice (a = 3.149 Å), and is 6.7 Å thick, with its lowest 50% of atoms held. In rev-vdW-DF2's tests of this slab with Cl, CO and an adatom, a finer k-mesh than the energies' moved an energy of adsorption by up to 0.03 eV (1.5%), a wider cell (where the site was the same) by 0.02 eV (0.8%), and more held layers by 0.02 eV (0.9%), where the percentages are of those energies' mean size. ", "method": "Plane-wave PAW DFT in our DFT code. rev-vdW-DF2 made the structures and vibrations, from starts that learned potentials proposed, and r²SCAN+rVV10, optB88-vdW and RPBE are single points on those structures. optB88-vdW is close kin to rev-vdW-DF2, so their agreement shows little, and RPBE has no dispersion, so it binds large fragments too weakly. A star marks what is adsorbed. Each fragment is alone in its cell on a clean face, where a film that grows is crowded and rough. Energies are electronic, with no zero-point energy unless they say so. The slab is Mo64, with its lowest 32 atoms held, in a cell of 1.12 nm² by 25 Å, with a dipole correction. Its k-mesh is 2×2 shifted for structures and 3×3 for energies, which are extrapolated from a Gaussian smearing of 0.2 eV. Each energy had a search for lower electronic states. rev-vdW-DF2's also tested for a magnet, and the other methods have spin only where it found one. Reactants and products are each at their lowest found, and apart, from runs that aren't among those timed here. For a metal complex that any cycle doses, a whole silane, H2, O2, O3 and N2O, that is only among the forms in which it lands from the gas.", "search": "The learned potential PET-MAD began 36 scans and 80 guesses with the bonds half made, and refined the lowest.", "known_errors": ["Against 9 binding energies of H, O and small molecules on Ru, Rh and Ir, derived from measurements, the mean absolute error was 0.33 eV (29% of the mean size) in rev-vdW-DF2, 0.49 (43%) in r²SCAN+rVV10, 0.33 (29%) in optB88-vdW and 0.29 (25%) in RPBE. In rev-vdW-DF2, all of them were too strong. RPBE's error is mostly that of NH₃ and two alkanes, which it binds too weakly or not at all. In rev-vdW-DF2, 7 differences between them of over 0.2 eV (0.61 on average) were 25% off, and 100% had the right sign. So rev-vdW-DF2 missed our pass mark (0.2 eV and 25%, with differences under 50% off and 85% right in sign). Trends between faces are barely tested. No measured case had a halogen, a precursor or a large ligand, or was on Mo or a compound.", "In all 26 whole reactions that were checked against tabulated enthalpies (of metal halides, carbonyls and RuO₄), all four methods put the way from the gaseous precursor to the film too far uphill, by a mean 1.6 to 1.9 eV a molecule (47% to 57% of the mean size). Their spread doesn't show this error, and how it's shared among the steps is unknown.", "A random 162 steps were searched again on PET-MAD alone, about three times as hard and from another seed. In rev-vdW-DF2 its top was over 0.1 eV lower (about 14% of a typical barrier) in 24, and that much higher in 11. Only 10 of the lower ones were converged saddles that lead to the products, and those were at most 0.5 eV lower.", "As a test of the program alone, VASP made r²SCAN+rVV10 single points on the same structures for 1099 steps of smaller fragments without spin. Its barriers differed from our DFT code's by a mean 0.004 eV (0.6% of their mean size), and by at most 0.03."], "outcome": "Its barrier is unknown, which doesn't show that the step is slow. DFT converged no saddle on the lowest proposed path, and gave no sound estimate of its top.", "reaction_energy_eV": {"rev-vdW-DF2": -0.08, "r²SCAN+rVV10": 0.08, "optB88-vdW": -0.24, "RPBE": -0.5, "range": "0.58 eV, 258% of their mean size (0.32 eV without RPBE)", "signs": "differ"}, "notes": ["SiF(CH3)3* is taken as it lands from the gas, with no full bond from its Si to the slab. A form with one may be much lower, and may be the one in which it lands on another face."], "run_times": ["a search for a fragment's poses with the learned potential PET-MAD (106 atoms): 1,318 s on 16 vCPUs (AMD EPYC).", "a search for a step's saddles with the learned potential PET-MAD (119 atoms): 4,696 s on 16 vCPUs (AMD EPYC).", "rev-vdW-DF2 search for a saddle and its ends in our DFT code, with the learned potential PET-MAD choosing the steps (119 atoms): 10,686 s on 16 vCPUs (Intel Xeon).", "rev-vdW-DF2 relaxation of a slab in our DFT code (100 atoms): 112 s on 16 vCPUs (AMD EPYC).", "rev-vdW-DF2 single point on a slab in our DFT code, with a search for lower electronic states, 2 runs (100 atoms): 64 to 610 s each on 16 vCPUs (AMD EPYC).", "r²SCAN+rVV10 single point on a slab in our DFT code, with a search for lower electronic states (100 atoms): 253 s on 16 vCPUs (AMD EPYC).", "optB88-vdW single point on a slab in our DFT code, with a search for lower electronic states (100 atoms): 78 s on 16 vCPUs (AMD EPYC).", "RPBE single point on a slab in our DFT code, with a search for lower electronic states (100 atoms): 63 s on 16 vCPUs (AMD EPYC).", "rev-vdW-DF2 relaxation of a held top in our DFT code, with the learned potential PET-MAD choosing the steps (119 atoms): 1,272 s on 16 vCPUs (AMD EPYC)."]}